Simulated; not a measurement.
{"formula": "Co2NbTe3", "space_group": "P2_1/m", "property": "altermagnetism and spin splitting", "method": {"name": "r²SCAN+rVV10", "program": "dft", "known_error": "Its classing of a given order agreed with a second analysis for all 137 antiferromagnets in our tests, so it is as sure as the calculated order and structure."}, "notes": ["The values leave out spin–orbit coupling.", "The remaining notes are on the crystal's structure and ground state.", "r²SCAN+rVV10 can give a metal moments that are too large, or that the real one lacks, and can choose the wrong order.", "r²SCAN puts the magnetic metals Cr, Fe and Co too low in energy beside many of their compounds, so this crystal's energy above the hull may be too high."], "caution": "The crystal's structure or ground state is in some doubt; see the notes after the results.", "values": {"is_altermagnet": false, "largest_spin_moment_within_a_sphere_μB": 1.64}, "structure": {"cell": {"a": 7.565, "b": 3.751, "c": 10.252, "beta": 108.47}, "sites": [["Co", "2e", 0.0297, 0.25, 0.4285], ["Co", "2e", 0.587, 0.25, 0.0819], ["Nb", "2e", 0.2043, 0.25, 0.6988], ["Te", "2e", 0.5806, 0.25, 0.8301], ["Te", "2e", 0.7311, 0.25, 0.5016], ["Te", "2e", 0.9468, 0.25, 0.1653]], "relaxed_in": "r²SCAN+rVV10", "starting_structure": "a calculated one from the Alexandria database"}, "ground_state": {"method": "r²SCAN+rVV10", "program": "dft", "energy_above_hull_meV_per_atom": 62, "magnetic_order": "antiferromagnetic", "kind_of_order_is_decided_in_this_method": false}, "notes_on_the_results": {"notes": ["In the calculated order, spins are parallel out to 3.75 Å, and opposed in all of the Co1–Co2 pairs at 4.04 Å and in all at 5.28 Å. An element's sites are numbered as they come in the structure. The real crystal's pattern can be another.", "It isn't an altermagnet, since a translation takes one spin's atoms to the other's, which makes the two spins' bands the same at every k-point. None of the orders that were searched is one.", "The remaining notes are on the crystal's structure and ground state.", "The magnetic order is undecided, since the lowest states are too close to rank with confidence."]}}